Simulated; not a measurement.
{"material": "amorphous Si₈₄B₁₀La₆ oxynitride with 67% N", "family": "silicate glasses and oxynitrides", "design": {"base": "Si", "second": "La", "second_percent": 6, "third": "B", "third_percent": 10, "fourth": null, "fourth_percent": 0, "nitrogen": 67}, "nominal_atomic_percent": {"B": 4.1, "La": 2.46, "N": 39.52, "O": 19.47, "Si": 34.45}, "method": "One cell of this glass, which learned potentials quenched from the melt and DFT then relaxed. One cell's values scatter about the glass's. Springs kept the hot anions from pairing. So fast a quench leaves more disorder than a real glass has, and the composition may really crystallise or unmix. VASP then calculated the cells in r²SCAN+rVV10 at one k-point, without spin. A cell counts as relaxed if no force is over 0.15 eV/Å. A learned potential proposes how the ions follow a strain or a field, and directions in which it slides are pinned. That can leave one cell's modulus a fifth too high. The moduli are Voigt's averages, an upper bound. Neighbours are counted within 1.32 times the cation's usual distance to its three nearest anions, and their means are over the cations. The mean bond length averages each kind of bond's median. The formation energy is from the elements' crystals and molecules, whose runs had their own cutoff and k-meshes, with no correction. The electrons' responses are plain r²SCAN's. The spectrum is of independent electrons on a finer mesh, with the empty bands raised by HSE06's shift. Tauc's line is fitted where α is 30,000 to 200,000 per cm, and no gap is given where it ends well below the cells' lowest transitions. The index is at 633 nm, from ε∞ in a finite field, with that spectrum's dispersion.", "check_against_measurements": {"summary": "Against measurements on dense films and bulk glasses of oxides and oxynitrides, this method's mean error, and its root-mean-square error in a change, were: density 1% low and 5% (45 cases); Young's modulus 18% low and 21% (29 cases); index 1% high and 3% (34 cases); dielectric constant κ 3% low and 37% (76 cases); Tauc gap 13% low and 23% (31 cases, and 1 with no value). Over amorphous materials of all sorts, they were 1% high and 2% for 50 bond lengths, and 1% high and 13% for 53 coordination numbers. No formation energy or thermal conductivity was compared.", "properties": {"density": {"bar": "met", "least_change_taken_as_resolved": "12%"}, "Young's modulus": {"bar": "missed, with an error in a change of 21% (23% among films), against a bar of 11% and 64% for predicting no change", "least_change_taken_as_resolved": "26%"}, "refractive index": {"bar": "missed, with an error in a change of 4.1% among films, against a bar of 3.5% and 19% for predicting no change", "least_change_taken_as_resolved": "7%"}, "dielectric constant κ": {"bar": "missed, with an error in a change of 37% (45% among films), against a bar of 15% and 90% for predicting no change", "least_change_taken_as_resolved": "57%"}, "Tauc gap": {"bar": "missed, with an error in a change of 23%, against a bar of 9% and 39% for predicting no change", "least_change_taken_as_resolved": "26%"}, "mean bond length": {"bar": "missed, with an error in a change of 2.7% among films, against a bar of 2% and 22% for predicting no change", "least_change_taken_as_resolved": "4%"}, "mean coordination number": {"bar": "missed, with an error in a change of 13% (15% among films), against a bar of 10% and 69% for predicting no change", "least_change_taken_as_resolved": "17%"}}}, "atoms_in_the_cell": {"B": 4, "La": 2, "N": 40, "O": 19, "Si": 35}, "density_g_per_cm3": 3.103, "youngs_modulus_gpa": 189.32, "mean_coordination": 4.049, "mean_bond_length_angstrom": 1.762, "formation_energy_ev_per_atom": -1.608, "static_dielectric_constant": 8.031, "refractive_index": 1.904, "tauc_gap_ev": 4.981, "bulk_modulus_gpa": 130.09, "shear_modulus_gpa": 75.279, "electronic_dielectric_constant": 3.542, "hse06_gap_between_levels_at_gamma_ev": 4.244, "failures": [], "structure_from_the_learned_potential": {"cubic_cell_side_angstrom": 10.512, "positions_angstrom": {"B": [[2.63, 5.507, 2.82], [1.83, 8.508, 5.007], [2.915, 2.469, 0.207], [2.88, 1.108, 6.672]], "La": [[2.259, 9.891, 0.391], [4.897, 2.705, 8.126]], "N": [[4.225, 0.479, 6.812], [9.917, 4.585, 4.786], [9.402, 5.973, 7.193], [9.77, 8.582, 2.51], [3.238, 1.529, 1.188], [0.225, 3.329, 7.536], [5.134, 6.81, 5.551], [1.625, 5.06, 6.41], [5.916, 1.382, 2.87], [8.796, 4.672, 1.862], [1.728, 5.006, 9.389], [0.284, 9.354, 7.693], [2.734, 9.734, 8.678], [5.661, 2.225, 5.223], [2.808, 2.401, 7.185], [8.089, 8.247, 8.428], [5.653, 5.638, 0.367], [2.716, 8.369, 6.127], [4.755, 9.845, 1.821], [5.111, 0.329, 9.509], [1.763, 0.51, 5.857], [9.748, 9.552, 10.35], [5.075, 9.482, 4.769], [1.56, 2.861, 4.744], [9.467, 1.614, 0.868], [8.054, 6.549, 3.985], [8.602, 0.463, 8.652], [5.862, 8.298, 10.326], [0.773, 0.376, 3.15], [6.493, 6.34, 8.173], [4.06, 5.215, 7.758], [0.054, 2.909, 2.58], [7.489, 3.632, 4.114], [5.14, 8.653, 7.602], [1.794, 7.135, 8.387], [0.37, 8.847, 5.121], [10.27, 6.799, 0.197], [5.427, 7.277, 2.689], [7.975, 7.321, 1.275], [7.271, 0.097, 0.785]], "O": [[8.608, 0.848, 3.223], [6.591, 3.622, 9.328], [2.183, 7.595, 0.503], [9.436, 0.518, 6.082], [7.928, 2.544, 6.824], [3.216, 6.251, 3.783], [1.723, 2.391, 9.97], [1.335, 5.136, 2.952], [10.065, 3.901, 10.237], [5.544, 3.531, 1.93], [7.137, 9.245, 3.088], [8.136, 5.696, 9.736], [3.345, 5.073, 1.738], [3.892, 3.456, 10.351], [2.084, 8.588, 3.613], [6.321, 4.458, 6.522], [3.412, 1.025, 3.74], [6.873, 0.203, 6.473], [5.107, 4.571, 4.028]], "Si": [[2.418, 5.613, 7.857], [4.593, 4.401, 0.997], [6.325, 8.058, 8.652], [10.367, 4.885, 6.496], [5.482, 0.541, 5.625], [1.902, 8.634, 7.72], [8.206, 0.965, 7.048], [5.906, 3.123, 3.517], [4.481, 8.348, 6.0], [1.887, 1.229, 4.294], [0.815, 3.6, 9.185], [5.412, 8.936, 3.179], [4.317, 10.05, 8.256], [7.244, 0.428, 2.47], [1.638, 3.306, 6.453], [0.523, 9.199, 3.477], [1.398, 6.61, 9.993], [8.53, 4.967, 3.756], [6.979, 3.222, 5.692], [10.013, 1.32, 2.515], [8.308, 6.575, 8.126], [0.638, 3.933, 3.805], [6.104, 7.121, 1.07], [0.289, 10.171, 6.199], [9.682, 3.322, 1.188], [8.926, 5.872, 0.688], [9.387, 9.395, 8.634], [4.301, 0.974, 2.347], [5.354, 5.724, 6.88], [8.258, 7.808, 3.01], [8.68, 0.49, 10.388], [6.549, 5.159, 9.524], [4.826, 6.144, 3.986], [5.73, 9.975, 0.272], [9.56, 8.221, 0.84]]}}, "structure_relaxed_by_dft": {"cubic_cell_side_angstrom": 10.508, "positions_angstrom": {"B": [[2.625, 5.521, 2.813], [1.832, 8.482, 5.008], [2.913, 2.47, 0.203], [2.872, 1.105, 6.683]], "La": [[2.223, 9.922, 0.383], [4.93, 2.676, 8.101]], "N": [[4.219, 0.473, 6.803], [9.92, 4.598, 4.791], [9.416, 5.996, 7.194], [9.773, 8.578, 2.507], [3.23, 1.532, 1.189], [0.22, 3.336, 7.542], [5.136, 6.803, 5.549], [1.628, 5.054, 6.427], [5.922, 1.389, 2.874], [8.781, 4.666, 1.867], [1.72, 5.001, 9.396], [0.291, 9.351, 7.696], [2.737, 9.738, 8.676], [5.659, 2.222, 5.223], [2.81, 2.395, 7.198], [8.088, 8.243, 8.426], [5.648, 5.635, 0.358], [2.72, 8.363, 6.128], [4.765, 9.856, 1.812], [5.129, 0.339, 9.488], [1.761, 0.509, 5.859], [9.747, 9.548, 10.344], [5.083, 9.475, 4.765], [1.567, 2.864, 4.747], [9.473, 1.612, 0.876], [8.03, 6.549, 3.981], [8.598, 0.465, 8.647], [5.865, 8.299, 10.322], [0.781, 0.374, 3.156], [6.493, 6.337, 8.161], [4.074, 5.196, 7.768], [0.05, 2.912, 2.592], [7.49, 3.631, 4.108], [5.135, 8.645, 7.601], [1.823, 7.131, 8.402], [0.373, 8.842, 5.12], [10.256, 6.786, 0.182], [5.42, 7.276, 2.682], [7.973, 7.311, 1.275], [7.272, 0.102, 0.786]], "O": [[8.612, 0.839, 3.23], [6.593, 3.61, 9.331], [2.131, 7.636, 0.514], [9.433, 0.516, 6.075], [7.923, 2.543, 6.825], [3.212, 6.25, 3.788], [1.715, 2.383, 9.965], [1.33, 5.136, 2.939], [10.055, 3.903, 10.251], [5.523, 3.519, 1.925], [7.141, 9.236, 3.075], [8.127, 5.682, 9.725], [3.343, 5.093, 1.727], [3.888, 3.455, 10.34], [2.083, 8.571, 3.601], [6.333, 4.459, 6.514], [3.422, 1.042, 3.737], [6.866, 0.205, 6.478], [5.093, 4.564, 4.021]], "Si": [[2.431, 5.605, 7.868], [4.586, 4.408, 0.986], [6.325, 8.06, 8.648], [10.361, 4.889, 6.498], [5.474, 0.536, 5.618], [1.913, 8.627, 7.724], [8.205, 0.963, 7.044], [5.907, 3.124, 3.514], [4.483, 8.345, 5.999], [1.896, 1.233, 4.296], [0.802, 3.594, 9.186], [5.405, 8.934, 3.17], [4.32, 10.048, 8.252], [7.247, 0.432, 2.471], [1.643, 3.296, 6.463], [0.525, 9.191, 3.48], [1.391, 6.61, 9.996], [8.528, 4.972, 3.758], [6.982, 3.219, 5.684], [10.014, 1.322, 2.53], [8.305, 6.571, 8.125], [0.643, 3.939, 3.811], [6.099, 7.12, 1.064], [0.291, 10.165, 6.199], [9.67, 3.319, 1.204], [8.923, 5.854, 0.682], [9.386, 9.391, 8.625], [4.309, 0.983, 2.34], [5.353, 5.715, 6.87], [8.257, 7.805, 3.002], [8.68, 0.492, 10.388], [6.53, 5.152, 9.507], [4.827, 6.141, 3.982], [5.73, 9.982, 0.263], [9.564, 8.211, 0.836]]}}, "run_times": ["melt and quench on the learned potential PET-MAD-S 1.6 (with VASP's single points, to correct its pressure), 6 runs (100 atoms): 3,935 to 10,123 s each on 4 vCPUs (AMD EPYC, Intel Xeon).", "r²SCAN+rVV10 relaxation in VASP, 6 runs (100 atoms): 327 to 1,497 s each on 16 vCPUs (AMD EPYC, Intel Xeon).", "r²SCAN response to a field in VASP, 4 runs (100 atoms): 757 to 1,715 s each on 16 vCPUs (AMD EPYC, Intel Xeon).", "r²SCAN+rVV10 force constants in VASP, 4 runs (100 atoms): 401 to 630 s each on 16 vCPUs (AMD EPYC, Intel Xeon).", "r²SCAN+rVV10 elastic constants in VASP, 6 runs (100 atoms): 627 to 1,756 s each on 16 vCPUs (AMD EPYC, Intel Xeon).", "HSE06 levels in VASP, 4 runs (100 atoms): 141 to 226 s each on 16 vCPUs (AMD EPYC, Intel Xeon).", "r²SCAN optical spectrum in VASP, 4 runs (100 atoms): 419 to 682 s each on 16 vCPUs (AMD EPYC, Intel Xeon)."]}